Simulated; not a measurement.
{"material": "amorphous Sb₂₅Ge₇Se₆₈", "nominal_atomic_percent": {"Ge": 7.0, "Sb": 25.0, "Se": 68.0}, "how_its_cells_were_made": "A learned potential (a NEP) cooled 6 melts of about 100 atoms (starting temperature 1200 K) at 0.7 K/ps, under 0.3 GPa, and another, PET-MAD, annealed them. VASP, in r²SCAN+rVV10 without spin, then relaxed each glass's atoms and volume at 0 K. The melts were cooled under a load, which was chosen to bring six trial glasses near their measured densities. So fast a quench leaves more disorder than a real glass has, and the composition may really crystallise or unmix.", "cell": "Number 6 of 6. One cell's values scatter about the glass's.", "atoms_in_the_cell": {"Ge": 7, "Sb": 26, "Se": 70}, "structure": {"method": "A learned potential's quench, last relaxed in r²SCAN+rVV10 by our DFT code.", "cubic_cell_side_angstrom": 14.568, "positions_angstrom": {"Ge": [[7.63, 6.88, 12.25], [12.38, 14.38, 4.64], [5.96, 9.79, 2.95], [9.02, 0.88, 14.37], [11.03, 7.21, 3.87], [7.96, 9.18, 0.23], [14.52, 11.12, 12.76]], "Sb": [[0.58, 4.31, 14.29], [5.65, 12.14, 7.75], [2.61, 4.67, 8.38], [1.13, 7.93, 13.09], [6.8, 7.22, 8.42], [7.86, 10.54, 5.86], [4.28, 0.89, 10.46], [8.51, 13.83, 10.69], [13.93, 5.84, 10.01], [6.39, 3.98, 6.31], [12.6, 9.36, 10.33], [9.57, 1.66, 7.04], [4.96, 0.84, 3.9], [1.44, 11.65, 4.15], [5.23, 1.06, 14.41], [10.68, 8.02, 7.13], [13.98, 2.06, 7.52], [11.56, 5.3, 1.08], [12.34, 11.75, 2.49], [12.44, 3.91, 4.68], [11.4, 12.84, 13.66], [4.69, 4.57, 13.01], [11.17, 12.5, 8.72], [2.46, 11.7, 9.41], [0.5, 1.35, 11.76], [3.34, 4.34, 4.44]], "Se": [[8.43, 6.13, 10.16], [2.75, 6.55, 1.55], [11.59, 6.72, 9.58], [12.7, 7.16, 5.56], [4.04, 3.23, 0.64], [11.1, 1.71, 4.04], [7.92, 2.27, 5.11], [1.6, 3.72, 11.89], [5.7, 9.23, 5.25], [9.92, 11.6, 10.86], [14.01, 12.9, 14.23], [0.36, 8.3, 9.86], [7.23, 11.82, 2.64], [12.13, 10.18, 7.71], [13.23, 14.17, 6.83], [6.98, 7.89, 1.96], [11.56, 7.87, 1.68], [11.94, 2.06, 12.58], [2.39, 9.15, 4.54], [4.31, 10.06, 8.63], [13.92, 13.79, 2.92], [7.14, 5.13, 13.76], [3.1, 6.66, 9.99], [5.77, 8.39, 11.96], [6.01, 2.13, 12.12], [1.1, 1.01, 9.19], [3.54, 13.64, 7.95], [12.07, 2.77, 9.17], [6.5, 12.08, 10.37], [8.13, 6.0, 6.55], [1.31, 2.28, 2.41], [10.89, 12.56, 4.53], [5.14, 13.05, 4.7], [9.42, 7.97, 13.37], [3.95, 7.07, 14.16], [13.88, 11.78, 10.59], [6.14, 0.91, 8.5], [8.02, 13.57, 13.33], [10.98, 0.1, 0.9], [10.03, 5.07, 3.85], [14.02, 10.1, 3.53], [14.29, 1.93, 0.48], [5.16, 5.53, 10.27], [8.97, 13.15, 7.64], [3.62, 6.03, 6.42], [3.72, 2.14, 5.85], [4.62, 13.04, 11.48], [0.76, 7.79, 1.11], [0.3, 2.16, 4.56], [9.09, 10.93, 1.35], [0.83, 11.08, 7.28], [6.45, 10.24, 13.3], [9.96, 9.22, 4.72], [1.6, 8.95, 6.76], [8.19, 9.53, 8.23], [13.65, 4.92, 2.56], [13.29, 9.15, 13.34], [2.19, 10.34, 12.88], [10.71, 4.01, 7.67], [0.18, 5.22, 7.6], [2.64, 0.28, 2.39], [7.91, 2.45, 8.94], [5.8, 4.62, 3.81], [7.38, 1.81, 1.21], [2.42, 14.55, 12.67], [9.72, 2.75, 13.0], [3.83, 9.74, 1.82], [2.81, 11.85, 1.85], [12.94, 5.3, 13.34], [11.57, 14.51, 11.59]]}}, "density": {"method": "The volume that VASP's r²SCAN+rVV10 gave after the learned potential's quench.", "known_error": "It was about 4% under the measured density in 32 chalcogenide glasses and films.", "g_per_cm3": 4.94}, "thermal_conductivity": {"method": "Calculated by the harmonic theory of Allen and Feldman, in r²SCAN+rVV10 without spin, by our plane-wave PAW DFT code. That relaxed the cell's atoms again at its volume, to 0.003 eV/Å, and found its force constants by perturbation theory, at 300 eV and Γ. They were interpolated to 4×4×4 wavevectors. The long-ranged forces of the Born charges are left out in this cell, where the filled and empty levels at that k-point, which may be a defect's, lie within 0.5 eV, and the levels there are smeared by 0.05 eV. A mode's diffusivity sums its couplings to the others by the heat flux, and we gave that sum's delta function a Gaussian's standard deviation of 0.33 meV, which is four spacings of the lower half of the modes. The modes have Bose–Einstein statistics, and the structure is frozen at every temperature. Anharmonicity, the long free paths of sound waves, any electrons' heat and a film's interfaces are left out.", "known_error": "It usually reads low, and it failed its check on changes. For about 35 chalcogenide glasses and films at room temperature, it gave a median of about 0.75 of the measured value, and 0.6 to 1.15 for eight in ten. Most bulk selenides read about 0.7, as did Ge₂Sb₂Te₅, the best-measured film, while one laboratory's films and two Te-rich glasses mostly read high. It followed the changes among bulk Ge–Ga–Se glasses, but among like tellurides it did worse than assuming none. Other temperatures are unchecked, and many such glasses soften or crystallise below 600 K.", "at_300_k_w_per_m_k": 0.153, "along_x_y_and_z_at_300_k_w_per_m_k": [0.166, 0.139, 0.154], "by_temperature_w_per_m_k": {"100 K": 0.14, "150 K": 0.148, "200 K": 0.151, "250 K": 0.152, "300 K": 0.153, "400 K": 0.154, "500 K": 0.154, "600 K": 0.154}}, "run_times": ["r²SCAN+rVV10 relaxation, perturbation theory and Allen–Feldman sums in our DFT code (103 atoms): 1,217 s on 16 vCPUs (AMD EPYC)."]}